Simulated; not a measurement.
{"formula": "NiSb2F8", "space_group": "C2/c", "property": "band gap", "method": {"name": "HSE06, without phonons or spin–orbit coupling, but for the values that name the coupling", "program": "dft", "known_error": "In our tests on 44 magnetic insulators of 3d metals, HSE06 missed the measured gap, mostly an edge of absorption, by 0.7 eV on average, and was usually too wide."}, "notes": ["HSE06's band edges were sought on its k-mesh, at points where the ground state's bands lie at or near their edges, and where its own levels pointed to a narrower gap. So a place that symmetry doesn't fix is usually taken from those bands, and is only rough.", "Excitations within a partly filled d shell can absorb light far below this gap.", "That is with the moments along c, and is only an estimate, since a magnet's band edges may be other states in the two methods.", "Coordinates of k are in the reciprocal axes of the conventional cell.", "The remaining notes are on the crystal's structure and ground state.", "r²SCAN+U can choose the wrong magnetic order, or give one to a crystal that really has none."], "structure": {"cell": {"a": 11.448, "b": 8.098, "c": 9.569, "beta": 121.41}, "sites": [["Ni", "4e", 0, 0.1654, 0.25], ["Sb", "8f", 0.2243, 0.0486, 0.6448], ["F", "8f", 0.0856, 0.145, 0.1165], ["F", "8f", 0.1306, 0.3371, 0.3963], ["F", "8f", 0.1418, 0.0029, 0.9082], ["F", "8f", 0.1519, 0.3688, 0.7866]], "relaxed_in": "r²SCAN+U (U = 2.4 eV on Ni)", "starting_structure": "a calculated one from the Alexandria database"}, "values": {"band_gap_eV": 5.77, "gap_type": "indirect", "valence_top_at": "near k = (0.11, 0, 0.22)", "conduction_bottom_at": "zone-boundary point k = (1, 0, 0)", "least_direct_gap_eV": 5.86, "least_direct_gap_at": "zone-boundary point k = (1, 0, 0)", "band_gap_with_spin_orbit_eV": 5.75, "sizes_of_the_largest_moments_within_atomic_spheres_μB": {"Ni": 1.76}}, "ground_state": {"method": "r²SCAN+U", "program": "dft", "energy_above_hull_meV_per_atom": 62, "band_gap_eV": 4.75, "band_gap_with_spin_orbit_eV": 4.74, "magnetic_order": "antiferromagnetic"}, "notes_on_the_results": {"notes": ["The gap with spin–orbit coupling is HSE06's, less the 0.02 eV that the coupling takes from the gap in r²SCAN+U on this structure."]}, "run_times": {"this_property": ["HSE06 single point with band energies (22 atoms, 16 k-points, bands at 5 k-points, spin-polarised): 93 s on 16 vCPUs (AMD EPYC)."]}}